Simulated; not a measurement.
{"formula": "K3CaHP2O8", "space_group": "C2/m", "property": "elastic stiffness", "method": {"name": "r²SCAN, from the stresses under strains of about 1% with the atoms relaxed, at 0 K", "program": "dft", "known_error": "In our tests of r²SCAN on semiconductors and insulators without moments, the bulk modulus was typically 6% from the measured one (167 crystals), and the shear modulus 4%, mostly too high (57)."}, "notes": ["The constants are the independent ones, in Voigt's notation, with x along a and y in the plane of a and b.", "The first three moduli are a polycrystal's, as Hill's means of Reuss's and Voigt's bounds, and they give the sound speeds and the Debye temperature. The hydrostatic bulk modulus is a single crystal's, in the limit of zero pressure. The minimum conductivity is Cahill's estimate of what vibrations alone would carry in the same solid fully disordered, at high temperature, and isn't the crystal's.", "An elastically stable crystal can still have unstable vibrations.", "The remaining notes are on the crystal's structure and ground state.", "The gap in r²SCAN is typically 20 to 30% too narrow, by our tests."], "values": {"bulk_modulus_GPa": 57.7, "shear_modulus_GPa": 35.0, "young_modulus_GPa": 87.2, "poisson_ratio": 0.25, "elastically_stable": true, "elastic_constants_GPa": {"C11": 117, "C12": 32.9, "C13": 37.5, "C22": 120, "C23": 23.7, "C33": 102, "C44": 20.5, "C55": 46.9, "C66": 39.9, "C15": 21.9, "C25": -6.0, "C35": 8.9, "C46": -7.5}, "density_g_per_cm3": 2.77, "hydrostatic_bulk_modulus_GPa": 56.8, "bulk_modulus_bounds_GPa": [56.8, 58.6], "shear_modulus_bounds_GPa": [32.1, 37.8], "universal_anisotropy_index": 0.93, "bulk_over_shear_modulus": 1.65, "young_moduli_along_x_y_z_GPa": [89.4, 106, 87.9], "linear_compressibilities_along_x_y_z_per_TPa": [5.42, 5.31, 6.87], "longitudinal_sound_speed_km_per_s": 6.13, "transverse_sound_speed_km_per_s": 3.55, "mean_sound_speed_km_per_s": 3.94, "debye_temperature_K": 488, "minimum_lattice_thermal_conductivity_W_per_m_K": 1.3}, "structure": {"cell": {"a": 9.881, "b": 5.725, "c": 7.398, "beta": 94.57}, "sites": [["K", "2a", 0, 0, 0], ["K", "4i", 0.331, 0, 0.3125], ["Ca", "2c", 0, 0, 0.5], ["H", "2b", 0, 0.5, 0], ["P", "4i", 0.3396, 0, 0.7529], ["O", "4i", 0.1847, 0, 0.7204], ["O", "4i", 0.3789, 0, 0.9627], ["O", "8j", 0.099, 0.2801, 0.3281]], "relaxed_in": "r²SCAN", "starting_structure": "a calculated one from the Materials Project"}, "ground_state": {"method": "r²SCAN", "program": "dft", "energy_above_hull_meV_per_atom": 0, "magnetic_order": "none"}, "run_times": {"this_property": ["r²SCAN relaxation in a fixed cell for the elastic constants, 9 runs (15 atoms, 84 k-points): from 10 s (2 steps) to 37 s (6 steps) on 16 vCPUs (AMD EPYC), summing to 3.0 min."]}}